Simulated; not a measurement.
{"material": "amorphous SiO₂/largely crystalline HfO₂ with an oxide layer of 75% P and 25% Y", "family": "dipole layers between amorphous silica and largely crystalline hafnia", "design": {"dopant": "P", "codopant": "Y", "share": 25}, "added_cations_1e14_per_cm2": {"P": 5.44, "Y": 1.81}, "method": "Learned potentials made this structure. NEP89 quenched the two films, and PET-MAD relaxed them, and then, with every mass set to 25 u, melted the middle of the stack at 5000 K, held it at 3200 K for 4.5 ps, cooled it to 1400 K in 9 ps and then to 100 K, and relaxed it. r²SCAN at 500 eV (PAW, Γ point, dipole correction) then relaxed it for up to 12 steps, towards 0.12 eV/Å. Atoms tagged 0 stayed where the potentials put them, and those tagged 2 moved as one body. The undoped stacks' and crystalline oxides' values were calculated beforehand in the DFT code, with the same PAW files. A threshold shift is the vacuum step of a blank, which is the same stack with a layer of HfO₂, less this stack's. Each film's order is measured by the strongest Bragg peak of its outermost 12 cations, which is 1 in a perfect crystal. With only that many atoms, even a glass has a sizeable peak by chance. They are mostly atoms that are held during the melt, so either film can be less ordered nearer the layer. A cell counts only if a chain of bonds to oxygen joins the silica to the hafnia. By our own rule, a bond is within 1.25 times the sum of two covalent radii, or 3.1 Å for Ag, Cd, Hg, Tl, Pb, Bi and Po. This test wasn't applied to the blank's cells, or to those of the check against measurements. In trials with P alone, no chain of bonds joined the silica to the hafnia in 3 of 16 cells. The shift of such a cell is that of two separate faces with the oxide between them, and not of a bonded gate stack.", "check_against_measurements": "This method missed its check: for six elements, differences between mean shifts were 0.32 V off, where 0.25 was allowed and predicting no change gives 0.44. That supports a large change's direction, and not its size. The other quantities are unchecked. No measured shift was compared for P. Measured with Y alone, in other stacks: −0.14 V for 0.1 nm of its oxide, and −0.22 V for 0.7 nm (Zheng et al., IEEE Transactions on Electron Devices, 2022).", "limits": "There is no silicon channel, gate metal or fixed charge, and the layer was put at the interface by hand. The potentials have no explicit long-range electrostatics. PET-MAD's energies favour large dipoles more than r²SCAN's do, so it probably exaggerates differences between layers. The slab's free faces can set its gap. The melt's height is fixed by an assumed volume for each oxide, which the added thickness mostly repeats.", "zero_of_the_shifts": "The blank only adds HfO₂ to HfO₂, which should shift nothing, yet its vacuum step lies 0.26 ± 0.05 V from that of the stack with no layer, for an unknown cause. So the zero of these shifts is unsure by about that much, and those from the blank were mostly more negative than the measured ones.", "threshold_shift_of_all_cells_V": {"mean": -0.42, "standard_error": 0.111, "cells": 114, "mean_from_the_stack_with_no_layer": -0.139}, "r2SCAN": {"vacuum_step_hafnia_less_silica_eV": -3.951, "slab_gap_eV": 1.961, "highest_filled_state_shares": {"Si": 0.03, "O": 0.96, "Hf": 0.0, "P": 0.0, "Y": 0.01}, "lowest_empty_state_shares": {"Si": 0.0, "O": 0.42, "Hf": 0.58, "P": 0.0, "Y": 0.0}, "threshold_shift_V": 1.869, "largest_force_left_eV_per_angstrom": 0.061, "dopants": {"P": {"effective_coordination_number": 3.91, "oxygen_bond_angstrom": 1.534, "share_of_its_oxygens_on_Si": 0.21, "share_of_its_oxygens_on_Hf": 0.58}, "Y": {"effective_coordination_number": 4.25, "oxygen_bond_angstrom": 2.186, "share_of_its_oxygens_on_Si": 0.18, "share_of_its_oxygens_on_Hf": 0.36}}, "strongest_Bragg_peak_of_the_outermost": {"Hf": 1.0, "Si": 0.5}, "fewest_bonds_to_cut_to_part_the_films": 6, "Si_O_Si_bridges": 42, "oxygens_on_one_Si": 12, "O_O_bonds": 0}, "structure_from_the_learned_potentials": {"cell_angstrom": [10.5, 10.5, 30.0], "elements": "Si Si Si O O Si O Si O O O O O Si O Si O Si O O O Si O O Si O O O O O Si Si Si O Si Si O Si O O O O Si O Si O O O O O Si Si O O O Si Si O O O Si O O Si O O O O O O O O Hf O O O Hf O O O O O O O O O O O Hf Hf O O O O Hf O Hf Hf Hf Hf Hf O O O O Hf O Hf O Hf Hf O O O O Hf O O Hf O Hf Hf Hf O O Hf Hf O Hf Hf O O O O Hf O O O O O O O O O O O O O P O P O Y Y O P O O O O O P P O O O P O O O", "tags": "10000010011110101010001000001111110011000001101000111111111011110110100012221221221222211111122111212121121212221121112221122111221221211122122111111111111111111111111111", "positions_angstrom": [[6.496, 9.166, 11.105], [4.351, 6.326, 8.792], [2.448, 8.462, 7.943], [2.838, 4.144, 6.103], [7.627, 9.33, 5.245], [5.653, 1.527, 7.692], [5.225, 0.686, 8.944], [7.677, 0.293, 5.94], [6.146, 0.677, 6.373], [10.423, 3.549, 12.351], [9.836, 7.415, 10.491], [4.013, 6.308, 10.34], [6.523, 10.393, 12.118], [7.079, 5.138, 6.045], [7.469, 9.474, 9.826], [1.261, 4.443, 6.353], [1.06, 2.652, 10.111], [0.442, 7.311, 6.294], [4.976, 9.078, 10.475], [1.574, 8.473, 6.56], [0.241, 3.421, 5.552], [9.214, 2.897, 5.868], [8.933, 5.744, 12.192], [8.537, 1.519, 5.209], [8.112, 7.9, 5.875], [5.745, 7.101, 8.634], [7.882, 7.853, 7.496], [10.353, 6.924, 7.744], [9.508, 4.197, 9.996], [9.364, 9.884, 11.55], [0.002, 7.878, 9.107], [8.962, 10.085, 10.012], [8.458, 6.918, 11.194], [1.341, 5.23, 10.429], [7.291, 6.694, 8.485], [4.309, 4.074, 6.781], [7.704, 3.528, 11.922], [6.255, 3.886, 12.531], [3.362, 9.729, 8.291], [4.557, 2.524, 7.094], [8.149, 4.062, 5.484], [8.451, 0.153, 7.357], [8.473, 1.536, 8.226], [9.925, 9.376, 8.938], [4.178, 10.266, 9.689], [7.405, 5.312, 7.637], [1.574, 8.174, 9.299], [3.285, 7.091, 7.857], [7.002, 2.208, 8.296], [9.685, 7.836, 5.441], [3.954, 1.885, 12.066], [9.159, 4.238, 11.591], [7.748, 6.246, 9.926], [2.568, 2.75, 12.262], [8.606, 0.901, 13.634], [9.82, 0.209, 12.861], [10.19, 7.857, 16.366], [9.0, 1.172, 9.697], [0.59, 7.455, 17.632], [4.376, 4.826, 8.216], [1.042, 2.5, 11.737], [7.322, 7.909, 11.811], [0.572, 1.089, 12.338], [0.612, 4.14, 9.533], [0.984, 4.418, 7.972], [3.6, 0.799, 10.848], [8.711, 7.228, 16.396], [9.368, 2.627, 7.466], [4.552, 1.201, 13.386], [7.318, 6.586, 5.311], [1.026, 5.926, 5.715], [5.529, 4.662, 5.856], [2.689, 9.616, 21.0], [3.827, 6.265, 22.969], [6.314, 1.019, 24.728], [3.827, 9.765, 22.97], [8.313, 2.559, 20.878], [6.356, 6.266, 22.771], [1.109, 6.261, 22.792], [7.29, 4.449, 20.763], [6.313, 4.517, 24.725], [3.514, 1.012, 24.789], [5.321, 2.782, 18.866], [8.754, 8.013, 24.791], [1.068, 4.512, 24.748], [6.314, 8.022, 24.721], [9.083, 2.758, 22.976], [7.42, 0.929, 21.332], [5.422, 8.274, 19.168], [3.325, 6.235, 20.845], [4.343, 8.099, 21.15], [6.504, 10.04, 19.323], [5.72, 7.876, 17.264], [6.356, 9.772, 22.767], [2.366, 6.263, 24.371], [2.504, 1.093, 18.148], [0.303, 8.059, 19.461], [6.54, 0.795, 13.831], [10.201, 1.01, 23.271], [7.941, 9.663, 20.726], [7.607, 9.764, 24.356], [6.971, 7.83, 20.498], [1.11, 9.764, 22.79], [4.594, 4.648, 21.131], [0.379, 3.406, 19.098], [2.365, 2.761, 24.371], [6.085, 5.511, 12.666], [10.198, 4.51, 23.274], [3.78, 9.634, 19.177], [7.606, 6.263, 24.358], [2.365, 9.763, 24.372], [9.083, 9.761, 22.974], [10.019, 1.298, 21.024], [2.958, 9.394, 16.858], [6.358, 2.762, 22.768], [1.049, 1.422, 19.619], [7.99, 0.233, 17.131], [7.962, 2.349, 19.008], [7.606, 2.76, 24.357], [3.514, 8.013, 24.788], [4.945, 4.515, 23.252], [5.682, 4.56, 19.426], [8.182, 6.216, 20.541], [1.111, 2.757, 22.789], [3.829, 2.764, 22.972], [6.964, 6.357, 16.616], [6.5, 1.357, 18.055], [4.459, 6.312, 19.2], [4.944, 8.017, 23.25], [4.946, 1.015, 23.251], [10.252, 0.971, 18.036], [1.07, 8.014, 24.748], [8.752, 4.51, 24.789], [6.15, 9.869, 14.967], [10.199, 8.013, 23.273], [9.466, 7.97, 21.061], [1.082, 9.861, 19.743], [4.793, 0.459, 17.323], [1.07, 1.014, 24.748], [8.756, 1.009, 24.79], [7.192, 5.921, 18.682], [9.084, 6.262, 22.979], [3.513, 4.514, 24.786], [1.881, 7.688, 20.597], [6.222, 3.357, 14.145], [9.904, 4.358, 21.16], [3.807, 5.406, 13.628], [1.181, 7.658, 12.631], [1.124, 8.481, 13.883], [5.111, 3.073, 11.742], [0.333, 4.661, 19.933], [2.454, 9.028, 14.297], [4.454, 8.73, 15.229], [2.578, 6.179, 11.794], [4.634, 7.665, 13.038], [3.437, 10.454, 17.803], [0.027, 9.58, 13.827], [1.752, 5.06, 20.267], [2.568, 1.05, 20.92], [5.713, 6.63, 14.925], [0.528, 7.541, 15.022], [6.637, 3.712, 15.666], [5.03, 6.298, 13.553], [9.139, 9.4, 18.912], [10.009, 5.899, 19.408], [6.759, 2.274, 16.168], [9.344, 10.351, 17.621], [7.849, 4.637, 15.62], [5.686, 4.524, 16.589], [10.037, 9.498, 16.539]]}, "structure_after_r2SCAN": {"cell_angstrom": [10.5, 10.5, 30.0], "elements": "Si Si Si O O Si O Si O O O O O Si O Si O Si O O O Si O O Si O O O O O Si Si Si O Si Si O Si O O O O Si O Si O O O O O Si Si O O O Si Si O O O Si O O Si O O O O O O O O Hf O O O Hf O O O O O O O O O O O Hf Hf O O O O Hf O Hf Hf Hf Hf Hf O O O O Hf O Hf O Hf Hf O O O O Hf O O Hf O Hf Hf Hf O O Hf Hf O Hf Hf O O O O Hf O O O O O O O O O O O O O P O P O Y Y O P O O O O O P P O O O P O O O", "tags": "10000010011110101010001000001111110011000001101000111111111011110110100012221221221222211111122111212121121212221121112221122111221221211122122111111111111111111111111111", "positions_angstrom": [[6.5, 9.075, 11.03], [4.351, 6.326, 8.792], [2.448, 8.462, 7.943], [2.838, 4.144, 6.103], [7.627, 9.33, 5.245], [5.653, 1.527, 7.692], [5.219, 0.698, 8.964], [7.677, 0.293, 5.94], [6.146, 0.677, 6.373], [10.47, 3.541, 12.356], [9.827, 7.376, 10.486], [4.02, 6.28, 10.345], [6.514, 10.312, 12.035], [7.079, 5.138, 6.045], [7.489, 9.395, 9.78], [1.261, 4.443, 6.353], [1.102, 2.646, 10.115], [0.442, 7.311, 6.294], [4.981, 9.006, 10.42], [1.574, 8.473, 6.56], [0.241, 3.421, 5.552], [9.214, 2.897, 5.868], [8.906, 5.675, 12.181], [8.537, 1.519, 5.209], [8.112, 7.9, 5.875], [5.745, 7.101, 8.634], [7.882, 7.853, 7.496], [10.353, 6.924, 7.744], [9.509, 4.126, 9.99], [9.321, 9.825, 11.549], [0.014, 7.858, 9.11], [8.959, 10.055, 9.997], [8.452, 6.856, 11.17], [1.288, 5.236, 10.413], [7.291, 6.694, 8.485], [4.309, 4.074, 6.781], [7.764, 3.386, 11.925], [6.278, 3.645, 12.453], [3.362, 9.729, 8.291], [4.557, 2.524, 7.094], [8.149, 4.062, 5.484], [8.451, 0.153, 7.357], [8.473, 1.536, 8.226], [9.958, 9.365, 8.95], [4.189, 10.219, 9.662], [7.405, 5.312, 7.637], [1.587, 8.148, 9.308], [3.285, 7.091, 7.857], [7.002, 2.208, 8.296], [9.685, 7.836, 5.441], [3.928, 1.694, 12.082], [9.182, 4.174, 11.582], [7.746, 6.189, 9.91], [2.575, 2.592, 12.3], [8.554, 0.795, 13.658], [9.777, 0.159, 12.847], [10.201, 7.375, 16.054], [8.979, 1.146, 9.704], [0.472, 6.788, 17.337], [4.376, 4.826, 8.216], [1.053, 2.455, 11.735], [7.295, 7.83, 11.79], [0.495, 1.064, 12.311], [0.609, 4.113, 9.516], [0.984, 4.418, 7.972], [3.549, 0.652, 10.86], [8.704, 6.782, 15.998], [9.368, 2.627, 7.466], [4.51, 1.002, 13.413], [7.318, 6.586, 5.311], [1.026, 5.926, 5.715], [5.529, 4.662, 5.856], [2.601, 8.878, 20.814], [3.72, 5.542, 22.758], [6.207, 0.296, 24.517], [3.72, 9.042, 22.76], [8.231, 1.866, 20.659], [6.25, 5.542, 22.561], [1.002, 5.538, 22.582], [7.238, 3.772, 20.51], [6.206, 3.794, 24.515], [3.408, 0.288, 24.578], [5.216, 2.098, 18.616], [8.647, 7.29, 24.581], [0.962, 3.789, 24.538], [6.207, 7.299, 24.511], [8.976, 2.035, 22.766], [7.383, 0.238, 21.2], [5.408, 7.629, 19.04], [3.314, 5.507, 20.589], [4.269, 7.369, 20.976], [6.46, 9.415, 19.166], [5.8, 7.387, 17.162], [6.249, 9.049, 22.557], [2.259, 5.539, 24.161], [2.413, 0.355, 17.998], [0.256, 7.363, 19.185], [6.495, 0.566, 13.794], [10.094, 0.287, 23.061], [7.931, 9.003, 20.524], [7.5, 9.04, 24.145], [6.936, 7.187, 20.376], [1.004, 9.04, 22.58], [4.578, 3.94, 20.873], [0.34, 2.707, 18.922], [2.258, 2.038, 24.161], [6.025, 5.258, 12.558], [10.091, 3.787, 23.063], [3.782, 9.008, 19.088], [7.5, 5.54, 24.148], [2.259, 9.039, 24.162], [8.976, 9.038, 22.764], [9.928, 0.559, 20.836], [2.849, 8.542, 16.878], [6.251, 2.038, 22.558], [1.011, 0.737, 19.479], [7.942, -0.376, 16.946], [7.802, 1.638, 18.82], [7.499, 2.036, 24.147], [3.407, 7.289, 24.577], [4.838, 3.792, 23.042], [5.667, 3.886, 19.104], [8.142, 5.542, 20.317], [1.004, 2.034, 22.579], [3.722, 2.041, 22.762], [7.004, 5.919, 16.42], [6.369, 0.66, 17.802], [4.457, 5.644, 18.966], [4.837, 7.293, 23.039], [4.839, 0.292, 23.041], [10.137, 0.38, 17.97], [0.963, 7.291, 24.538], [8.646, 3.786, 24.579], [6.165, 9.552, 14.858], [10.092, 7.29, 23.063], [9.449, 7.273, 20.839], [1.008, 9.166, 19.583], [4.648, -0.295, 17.073], [0.963, 0.291, 24.538], [8.649, 0.286, 24.58], [7.236, 5.372, 18.502], [8.977, 5.539, 22.769], [3.406, 3.791, 24.576], [1.854, 6.942, 20.272], [6.195, 3.103, 14.091], [9.834, 3.644, 20.955], [3.714, 5.166, 13.504], [1.314, 7.893, 12.415], [1.174, 8.513, 13.764], [5.15, 2.797, 11.708], [0.305, 3.954, 19.759], [2.464, 9.032, 14.329], [4.457, 8.437, 15.123], [2.533, 6.201, 11.713], [4.627, 7.411, 13.058], [3.333, 9.7, 17.686], [0.039, 9.563, 13.836], [1.723, 4.29, 20.155], [2.516, 0.317, 20.786], [5.691, 6.181, 14.852], [0.597, 7.34, 14.717], [6.62, 3.255, 15.611], [4.971, 5.991, 13.467], [9.072, 8.73, 18.705], [10.031, 5.206, 19.227], [6.648, 1.772, 16.006], [9.286, 9.755, 17.472], [7.883, 4.1, 15.641], [5.704, 4.04, 16.603], [10.073, 8.986, 16.412]]}, "notes_on_the_results": {"note": "This is one small cell. Its step scatters from cell to cell by 0.6 to 1.2 V, depending on the layer, so only the mean of many is a prediction. A state's shares are as the DFT code divides it among the atoms, and another division would give other shares. In 26 of the 114 cells in the mean, cutting 3 bonds or fewer would part the two films. The other 88 have a mean shift of −0.44 ± 0.13 V."}, "run_times": ["melt and quench of 2 cells with the learned potential PET-MAD, 64 runs (170 atoms): 2,610 to 5,539 s each on 4 vCPUs (AMD EPYC, Intel Xeon).", "r²SCAN relaxation, 128 runs (170 atoms): 126 to 662 s each on 16 vCPUs (AMD EPYC, Intel Xeon).", "HSE06 single point, 3 runs (170 atoms): 481 to 887 s each on 16 vCPUs (AMD EPYC, Intel Xeon)."]}